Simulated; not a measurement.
{"step": "Ni(iPr-amd)2* → Ni(CH3CH(CH3)NC(CH2)NCH(CH3)CH3)(iPr-amd)* + H*", "abbreviations": {"iPr-amd": "N,N'-diisopropylacetamidinate, C8H17N2"}, "face": "NiSi₂(111)", "about": "Part of a network of reactions for the thermal atomic layer deposition of NiSi2 on itself. The slab was cut from the crystal at rev-vdW-DF2's lattice (a = 5.437 Å), and is 10.9 Å thick, with its lowest 50% of atoms held and Si outermost. In rev-vdW-DF2 it had the lowest surface energy of 18 endings of 9 low-index faces that aren't polar, each in its smallest cell, at chemical potentials midway between those of the film's equilibria with its two neighbouring solids. In rev-vdW-DF2's tests of this slab with Cl, CO and an adatom, a finer k-mesh than the energies' moved an energy of adsorption by up to 0.02 eV (2.5%), a wider cell (where the site was the same) by 0.009 eV (1.1%), and more held layers by 0.01 eV (1.2%), where the percentages are of those energies' mean size.", "method": "Plane-wave PAW DFT in our DFT code. rev-vdW-DF2 made the structures and vibrations, from starts that learned potentials proposed, and r²SCAN+rVV10, optB88-vdW and RPBE are single points on those structures. optB88-vdW is close kin to rev-vdW-DF2, so their agreement shows little, and RPBE has no dispersion, so it binds large fragments too weakly. A star marks what is adsorbed. Each fragment is alone in its cell on a clean face, where a film that grows is crowded and rough. Energies are electronic, with no zero-point energy unless they say so. The slab is Ni48Si96, with its lowest 72 atoms held, in a cell of 1.54 nm² by 30 Å, with a dipole correction. Its k-mesh is 2×2 shifted for structures and 2×2 shifted for energies, which are extrapolated from a Gaussian smearing of 0.2 eV. Each energy had a search for lower electronic states. rev-vdW-DF2's also tested for a magnet, and the other methods have spin only where it found one. Wavenumbers are with the slab held still, so by the reduced mass the stretch of a bond to one of its atoms is too low, by up to about half where that atom is much the lighter. Reactants and products are each at their lowest found, and apart, from runs that aren't among those timed here. For a metal complex that any cycle doses, a whole silane, H2, O2, O3 and N2O, that is only among the forms in which it lands from the gas. Free molecules and solids were relaxed in rev-vdW-DF2 too, in cells and meshes of their own, and each method has one cutoff for them and the slab. Atoms count as bonded within 1.22 times the sum of their covalent radii plus 0.1 Å, and hollows of different stacking aren't told apart.", "search": "The learned potential PET-MAD began 18 scans and 40 guesses with the bonds half made, and refined the lowest, which it also tried at 24 other places. Another learned potential climbed from 32 copies of the lowest tops. DFT tried 1 of the lowest paths, and a lower one may exist. Moves between sites and conformers are taken to be faster than the step. One calculator jumped between all these structures, which is the likely cause of any warning on its trajectory's energy.", "known_errors": ["Against 15 barriers of small molecules on Ru, Rh, Ir and NiAl, derived from measurements (three are those of functionals that match molecular beams, one of them RPBE), the mean absolute error was 0.41 eV (46% of the mean size) in rev-vdW-DF2, 0.50 (55%) in r²SCAN+rVV10, 0.35 (39%) in optB88-vdW and 0.16 (18%) in RPBE. On average rev-vdW-DF2 put the 7 from the gas 0.56 eV (77%) too low, the 5 splittings on the surface 0.29 eV (31%) too low and the 3 recombinations 0.28 eV (22%) too high. In rev-vdW-DF2, 29 differences between them of over 0.2 eV (0.87 on average) were 58% off, and 86% had the right sign. So rev-vdW-DF2 missed our pass mark (0.2 eV and 25%, with differences under 50% off and 85% right in sign). RPBE met it. Trends between faces are barely tested. No measured case had a halogen, a precursor or a large ligand, or was on Mo or a silicide.", "In all 26 whole reactions that were checked against tabulated enthalpies (of metal halides, carbonyls and RuO₄), all four methods put the way from the gaseous precursor to the film too far uphill, by a mean 1.6 to 1.9 eV a molecule (47% to 57% of the mean size). Their spread doesn't show this error, and how it's shared among the steps is unknown.", "A random 162 steps were searched again on PET-MAD alone, about three times as hard and from another seed. In rev-vdW-DF2 its top was over 0.1 eV lower (about 14% of a typical barrier) in 24, and that much higher in 11. Only 10 of the lower ones were converged saddles that lead to the products, and those were at most 0.5 eV lower.", "As a test of the program alone, VASP made r²SCAN+rVV10 single points on the same structures for 1099 steps of smaller fragments without spin. Its barriers differed from our DFT code's by a mean 0.004 eV (0.6% of their mean size), and by at most 0.03."], "outcome": "The top is a saddle that was converged on DFT's forces, with a negative curvature along its mode. DFT relaxations from its two sides gave the structures before and after it. Those could stop at 0.05 eV/Å, so either may be a shelf and no true minimum.", "top_above_the_reactants_eV": {"rev-vdW-DF2": 1.93, "r²SCAN+rVV10": 1.86, "optB88-vdW": 1.93, "RPBE": 2.11, "range": "0.25 eV, 13% of their mean size (0.07 eV without RPBE)"}, "top_above_the_free_molecule_eV": {"rev-vdW-DF2": -1.21, "r²SCAN+rVV10": -1.49, "optB88-vdW": -1.47, "RPBE": 2.01, "range": "3.50 eV, 227% of their mean size (0.28 eV without RPBE)", "signs": "differ, but only by RPBE's"}, "reaction_energy_eV": {"rev-vdW-DF2": -0.52, "r²SCAN+rVV10": -0.71, "optB88-vdW": -0.47, "RPBE": -0.02, "range": "0.69 eV, 160% of their mean size (0.24 eV without RPBE)", "signs": "too near zero to tell"}, "rates": {"about": "By transition-state theory, at kT/h over the highest in free energy of the top and the two sides, with no tunnelling, diffusion or count of equivalent paths. Where two fragments meet, a constant is per site, and is to be multiplied by both coverages. The adsorbate's atoms vibrate harmonically on a rigid slab, with imaginary modes and those under 50 cm⁻¹ raised to that, which understates the entropy of what is loosely bound.", "°C": [200, 300, 400], "forward": {"rev-vdW-DF2_zero_point_change_to_the_top_eV": -0.18, "rev-vdW-DF2_prefactor_over_the_top_at_300_°C_per_s": "4.4e+12", "log10_rate_constant_per_s": {"rev-vdW-DF2": [-6.1, -2.8, -0.4], "r²SCAN+rVV10": [-5.3, -2.1, 0.2], "optB88-vdW": [-6.0, -2.7, -0.4], "RPBE": [-7.9, -4.3, -1.7], "range": [2.6, 2.2, 1.9], "range_without_RPBE": [0.8, 0.7, 0.6]}}, "backward": {"rev-vdW-DF2_zero_point_change_to_the_top_eV": -0.06, "rev-vdW-DF2_prefactor_over_the_top_at_300_°C_per_s": "9.9e+13", "log10_rate_constant_per_s": {"rev-vdW-DF2": [-11.5, -7.0, -3.8], "r²SCAN+rVV10": [-12.7, -8.0, -4.7], "optB88-vdW": [-11.0, -6.5, -3.4], "RPBE": [-8.1, -4.1, -1.4], "range": [4.6, 3.9, 3.3], "range_without_RPBE": [1.7, 1.5, 1.3]}}, "from_the_gas": {"about": "Of an ideal gas that is trapped at every collision, and then either leaves or takes this step, on 15 sites a nm².", "collisions_per_site_and_s_at_10_Pa": [4400.0, 4000.0, 3700.0], "log10_chance_per_collision": {"rev-vdW-DF2": [0.0, 0.0, 0.0], "r²SCAN+rVV10": [0.0, 0.0, 0.0], "optB88-vdW": [0.0, 0.0, 0.0], "RPBE": [-29.4, -25.7, -23.1], "range": [29.4, 25.7, 23.1], "range_without_RPBE": [0.0, 0.0, 0.0]}}}, "in_rev-vdW-DF2": {"apart": {"Ni(iPr-amd)2*": "Ni to 1 Ni and 2 Si; N to 1 Si (×2)", "Ni(CH3CH(CH3)NC(CH2)NCH(CH3)CH3)(iPr-amd)*": "Ni to 1 Ni and 2 Si; C to 1 Si; N to 1 Si (×3)", "H*": "H to 1 Si"}, "along_the_path": {"before": {"eV_against_the_top_on_the_structures_mesh": -1.75, "parting_C29–H32_Å": 1.1, "bonded": "Ni to 1 Ni and 2 Si; N to 1 Si (×2)"}, "top": {"eV_against_the_top_on_the_structures_mesh": 0.0, "parting_C29–H32_Å": 1.72, "bonded": "N to 1 Si (×2); H to 1 Si"}, "after": {"eV_against_the_top_on_the_structures_mesh": -0.15, "parting_C29–H32_Å": 2.53, "bonded": "N to 1 Si (×2); H to 1 Si"}}, "at_the_top": {"bonds_to_the_slab_Å": {"N7–Si(s)": [1.94], "H32–Si(s)": [1.57], "N45–Si(s)": [1.92]}, "own_bonds_Å": {"C2–C6": 1.49, "Ni1–N7": 2.1, "C6–N7": 1.43, "N7–C8": 1.52, "C8–C10": 1.53, "C8–C14": 1.53, "Ni1–N18": 1.93, "C6–N18": 1.29, "N18–C19": 1.47, "C19–C21": 1.53, "C19–C25": 1.53, "C29–C33": 1.38, "Ni1–N34": 1.86, "C33–N34": 1.33, "N34–C35": 1.46, "C35–C37": 1.54, "C35–C41": 1.53, "Ni1–N45": 2.1, "C33–N45": 1.47, "N45–C46": 1.53, "C46–C48": 1.53, "C46–C52": 1.51}, "bader_charge_e": -1.17, "bader_charges_e": {"Ni1": 0.77, "C2": -0.01, "C6": 0.95, "N7": -1.26, "C8": 0.29, "C10": 0.0, "C14": 0.01, "N18": -1.12, "C19": 0.34, "C21": 0.03, "C25": 0.02, "C29": -0.09, "C33": 0.76, "N34": -1.1, "C35": 0.37, "C37": 0.02, "C41": 0.01, "N45": -1.24, "C46": 0.28, "C48": 0.02, "C52": 0.02}, "work_function_eV": {"clean": 4.74, "with_it": 3.25}, "moment_of_the_cell_μB": 0.23, "largest_move_of_a_slab_atom_Å": 0.27, "wavenumbers_cm-1": "583i 50 55 58 64 78 83 98 99 106 114 120 126 134 138 146 151 157 162 172 179 183 192 201 209 216 220 224 232 240 262 268 273 296 306 309 322 326 364 379 403 408 413 420 445 454 460 473 510 533 553 588 601 652 654 669 719 762 787 810 812 830 864 871 889 895 896 905 907 911 920 923 932 934 943 954 1001 1013 1015 1079 1094 1100 1103 1121 1122 1130 1137 1141 1143 1150 1154 1207 1253 1296 1306 1308 1310 1311 1321 1336 1338 1340 1340 1343 1345 1352 1359 1361 1365 1367 1400 1406 1412 1413 1418 1422 1422 1424 1430 1430 1434 1435 1438 1441 1444 1445 1451 1454 1458 1460 1616 1640 2887 2916 2926 2932 2935 2941 2944 2944 2949 2952 2957 2962 2982 2994 2995 3004 3005 3007 3012 3014 3015 3019 3020 3021 3024 3026 3041 3045 3046 3050 3057 3059 3144", "structure_Å": "Ni1 0.00 0.00 2.60; C2 3.37 2.05 2.89; H3 4.23 1.44 2.59; H4 3.52 2.38 3.93; H5 3.37 2.94 2.25; C6 2.10 1.29 2.74; N7 0.92 1.83 2.13; C8 0.34 3.00 2.89; H9 -0.56 3.26 2.30; C10 1.22 4.25 3.01; H11 1.75 4.49 2.08; H12 0.57 5.11 3.25; H13 1.95 4.16 3.83; C14 -0.07 2.56 4.29; H15 0.82 2.39 4.92; H16 -0.67 3.35 4.77; H17 -0.65 1.63 4.27; N18 1.86 0.08 3.11; C19 2.88 -0.71 3.82; H20 3.83 -0.15 3.77; C21 2.50 -0.81 5.30; H22 1.52 -1.26 5.45; H23 2.48 0.19 5.76; H24 3.25 -1.41 5.83; C25 3.14 -2.04 3.12; H26 3.58 -1.87 2.13; H27 3.87 -2.63 3.71; H28 2.24 -2.65 2.99; C29 -3.02 -2.37 2.68; H30 -3.99 -2.05 2.31; H31 -3.02 -3.25 3.31; H32 -2.58 -3.45 1.41; C33 -1.96 -1.49 2.69; N34 -0.73 -1.61 3.18; C35 -0.26 -2.75 3.96; H36 0.79 -2.54 4.19; C37 -0.98 -2.85 5.32; H38 -0.52 -3.65 5.92; H39 -0.90 -1.90 5.87; H40 -2.05 -3.08 5.21; C41 -0.27 -4.08 3.19; H42 0.23 -3.96 2.22; H43 0.29 -4.84 3.76; H44 -1.28 -4.47 3.00; N45 -2.05 -0.12 2.16; C46 -3.16 0.59 2.95; H47 -4.10 0.15 2.55; C48 -3.11 0.31 4.45; H49 -3.30 -0.74 4.69; H50 -3.90 0.91 4.93; H51 -2.15 0.60 4.90; C52 -3.21 2.08 2.69; H53 -3.25 2.30 1.62; H54 -4.13 2.49 3.13; H55 -2.35 2.61 3.12; Si(s) 1.01 2.00 0.20; Si(s) -2.29 -3.76 -0.09; Si(s) -2.20 0.05 0.25"}}, "notes": ["Whatever has over nine atoms other than H is in a wider cell than the rest. Each energy is taken against its own cell's clean slab."], "run_times": ["a search for a fragment's poses with the learned potential PET-MAD (199 atoms): 2,749 s on 16 vCPUs (AMD EPYC).", "a search for a step's saddles with the learned potential PET-MAD (199 atoms): 5,036 s on 16 vCPUs (AMD EPYC).", "rev-vdW-DF2 search for a saddle and its ends in our DFT code, with the learned potential PET-MAD choosing the steps (199 atoms): 2,041 s on 16 vCPUs (Intel Xeon).", "rev-vdW-DF2 relaxation of a slab in our DFT code (144 atoms): 56 s on 16 vCPUs (AMD EPYC).", "rev-vdW-DF2 single point on a slab in our DFT code, with a search for lower electronic states, 3 runs (144 to 199 atoms): 43 to 772 s each on 16 vCPUs (AMD EPYC).", "r²SCAN+rVV10 single point on a slab in our DFT code, with a search for lower electronic states, 2 runs (144 to 199 atoms): 229 to 1,275 s each on 16 vCPUs (AMD EPYC).", "optB88-vdW single point on a slab in our DFT code, with a search for lower electronic states, 2 runs (144 to 199 atoms): 49 to 979 s each on 16 vCPUs (AMD EPYC, Intel Xeon).", "RPBE single point on a slab in our DFT code, with a search for lower electronic states, 2 runs (144 to 199 atoms): 35 to 399 s each on 16 vCPUs (AMD EPYC).", "searches for saddles and their ends with a learned potential, and not DFT (199 atoms): 18 s on one shared H100.", "rev-vdW-DF2 force constants of an adsorbate by finite differences in our DFT code, 10 runs (199 atoms): 1,241 to 3,418 s each on 16 vCPUs (AMD EPYC, Intel Xeon)."]}